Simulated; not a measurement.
{"formula": "Sr2ZnSi2O7", "space_group": "P-42_1m", "property": "point defect", "of": {"defect": "Li on Zn's site"}, "method": {"name": "DD-RSH-CAM supercell at one k-point, with the atoms held where r²SCAN left them after a search in PBEsol, and corrected for its size", "program": "VASP 6.6.1, with our DFT code for the band gap and the permittivities, and pydefect 0.10.1 for the correction", "known_error": "Four deep acceptors' levels were 0.4 to 1.2 eV deeper than measured."}, "notes": ["Charges from +1 to −1 were calculated, in a supercell of 48 atoms whose images lie 9.5 Å apart. There, at one mean-value k-point, away from Γ, VASP relaxed nine defect structures with PBEsol, and then, with r²SCAN, the best at each charge that the defect held. A relaxation stops, often at its first step in the second functional, once it is predicted to gain under 4 meV more in the first or 8 meV in the second, and that gain is counted. One that runs out of steps may have up to 50 meV left. The size correction (after Kumagai and Oba) uses a static permittivity of 6.9 to 8.8 by axis.", "This Li has no valence electron left to give once the defect's charge is −1, so at +1 the further holes are on the host's atoms. Only the nearest neighbours are listed, so longer bonds may be left out.", "The remaining notes are on the crystal's structure and ground state.", "The gap in r²SCAN is typically 20 to 30% too narrow, by our tests."], "caution": "Some of these results are doubtful; see the notes after them.", "structure": {"cell": {"a": 8.002, "c": 5.169}, "sites": [["Sr", "4e", 0.1655, 0.6655, 0.4931], ["Zn", "2a", 0, 0, 0], ["Si", "4e", 0.3613, 0.8613, 0.0529], ["O", "2c", 0, 0.5, 0.8393], ["O", "4e", 0.3603, 0.8603, 0.7432], ["O", "8f", 0.0799, 0.1903, 0.8012]], "relaxed_in": "r²SCAN", "starting_structure": "a calculated one from the Materials Project"}, "values": {"host_band_gap_eV": 8.18, "stable_charges": [1, 0, -1], "further_charges_may_be_stable": true, "transition_levels": [{"charges": "+1/0", "above_valence_band_eV": 1.03, "below_conduction_band_eV": 7.15}, {"charges": "0/-1", "above_valence_band_eV": 2.43, "below_conduction_band_eV": 5.75}]}, "ground_state": {"method": "r²SCAN", "program": "our DFT code", "energy_above_hull_meV_per_atom": 0, "magnetic_order": "none"}, "notes_on_the_results": {"notes": ["VASP then ran DD-RSH-CAM on three of the defect's structures and on the perfect cell, with the atoms held. Those are the states that were stable in r²SCAN or might become so, and the hybrid hasn't tested any other charge. The valence-band top is the perfect cell's highest level, moved by r²SCAN's step from its k-point to the true top, and the gap of 8.2 eV is DD-RSH-CAM's by our DFT code. DD-RSH-CAM's share of exact exchange falls from 100% at short range to 35% at long range, which is the inverse of the crystal's electronic permittivity, and is half way between at 0.3 Å.", "As the Fermi level rises through the gap, the defect's charge goes from +1 to 0, then −1. (+1/0) lies 1.03 eV above the valence-band top and 7.15 eV below the conduction-band bottom. (0/−1) lies 2.43 eV above the valence-band top and 5.75 eV below the conduction-band bottom.", "Counting from the valence-band top, the study from r²SCAN's energies, in HSE06's gap of 5.8 eV, has (0/−1) at 1.42 eV. That puts (0/−1) 4.39 eV below HSE06's conduction-band bottom. That study's energy at a charge of 0 isn't plain r²SCAN's, whose self-interaction tends to spread a carrier. The trapped hole's energy is taken from its orbital, as calculated in the same structure without that carrier.", "At a charge of −1, it has 4 O at 1.96 Å, where Zn had 4 O at 1.95 Å. At a charge of 0, with one unpaired electron and 66% of the atoms' spin on one O, it has 4 O at 1.88 to 1.94 Å, where Zn had 4 O at 1.95 Å. At a charge of +1, it has 4 O at 1.87 to 2.02 Å, where Zn had 4 O at 1.95 Å, and lies 0.3 Å off the site.", "At a charge of 0, DD-RSH-CAM leaves a force of 1.4 eV/Å, net of any in the perfect cell, on an atom, so that state might gain up to some tenths of an eV by relaxing. With self-interaction taken out, the study in r²SCAN traps a hole 1.42 eV from the valence-band top, at a charge of 0. Methods can differ by half an eV or more on such a carrier, even on one structure.", "No starting structure put a second hole into the first one's distortion, so a state with two may lie lower than any here, which would deepen its level or add one.", "In the study in r²SCAN, the last hole at a charge of +1 is bound hardly more deeply, if at all, than one that traps itself in the perfect crystal, which gains 0.59 eV with its self-interaction avoided. So it may belong or pass to the host, and that charge may not be stable. In our tests on nine oxides of Zn, Cd or main-group metals, DD-RSH-CAM's gap was always wider than the measured one, by 0.7 eV on average. So this gap may be too wide, and levels may lie nearer one edge or both than is given."]}, "run_times": {"this_property": ["Our DFT code, r²SCAN DFPT permittivity and Born charges with their ground state (24 atoms, 24 k-points, further k-points of its own for the field's response): 17 s on 16 vCPUs (AMD EPYC).", "Our DFT code, RPA@r²SCAN dielectric matrix at one q-point with its ground state (24 atoms, 2 k-points, 1,381 empty bands, 150 eV screening cutoff): 28 s on 16 vCPUs (AMD EPYC).", "Our DFT code, DD-RSH-CAM single point (24 atoms, 16 k-points): 37 s on 16 vCPUs (AMD EPYC).", "Our DFT code, r²SCAN single point (24 atoms, 24 k-points): 7 s on 4 vCPUs (AMD EPYC 9R45).", "Our DFT code, HSE06 single point (24 atoms, 16 k-points): 37 s on 16 vCPUs (Intel Xeon).", "Our DFT code, r²SCAN single point with band energies (24 atoms, 54 k-points, bands at 4 k-points): 20 s on 4 vCPUs (Intel Xeon).", "Our DFT code, r²SCAN DFPT Γ-point phonons, permittivity and Born charges with their ground state (24 atoms, 24 k-points, further k-points of its own for the field's response): 2.5 min on 4 vCPUs (Intel Xeon 6975P-C).", "pydefect, finite-size charge corrections, 14 runs: 2 to 3 s each on 4 vCPUs (AMD EPYC), summing to 31 s.", "Its runs, timed or not, include those on the perfect crystal, and the semilocal search for the defect's structures."]}}